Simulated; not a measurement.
{"material": "amorphous Si₇₄Li₂₀Ca₆ oxide", "nominal_atomic_percent": {"Ca": 2.27, "Li": 7.58, "O": 62.12, "Si": 28.03}, "how_its_cells_were_made": "The learned potential PET-MAD-S 1.6 cooled 6 melts of about 100 atoms (starting temperature 4100 to 4500 K) at 110 to 120 K/ps, with its pressure corrected to DFT's, to 45% of their starting temperature, and then to 300 K in a few ps. VASP, in r²SCAN+rVV10 without spin, then relaxed each glass's atoms and volume at 0 K. Springs kept the hot anions from pairing. So fast a quench leaves more disorder than a real glass has, and the composition may really crystallise or unmix.", "cell": "Number 1 of 6. One cell's values scatter about the glass's.", "atoms_in_the_cell": {"Ca": 2, "Li": 8, "O": 62, "Si": 28}, "structure": {"method": "A learned potential's quench, last relaxed in r²SCAN+rVV10 by our DFT code.", "cubic_cell_side_angstrom": 11.142, "positions_angstrom": {"Ca": [[3.03, 6.81, 3.15], [2.0, 4.31, 5.25]], "Li": [[1.65, 0.97, 3.09], [6.48, 8.69, 7.69], [6.73, 8.81, 2.7], [1.08, 11.14, 0.9], [6.31, 6.16, 2.7], [0.58, 1.87, 6.04], [0.74, 6.58, 8.46], [9.09, 10.78, 2.76]], "O": [[4.13, 0.5, 6.04], [2.63, 6.98, 1.01], [4.64, 3.0, 5.62], [4.32, 2.27, 8.13], [6.29, 8.98, 0.03], [9.73, 4.01, 3.77], [6.93, 4.21, 5.99], [0.89, 4.83, 8.06], [5.05, 7.62, 3.7], [8.66, 3.1, 0.11], [7.46, 10.37, 1.99], [7.76, 11.05, 10.58], [11.0, 3.48, 10.27], [3.63, 10.17, 8.07], [3.24, 4.49, 3.3], [6.43, 3.94, 10.28], [6.9, 1.88, 4.77], [0.65, 2.44, 4.17], [5.33, 0.15, 0.74], [10.82, 6.14, 4.8], [8.19, 5.96, 4.51], [9.94, 7.36, 8.75], [9.8, 8.83, 2.26], [10.88, 2.47, 7.86], [8.61, 5.25, 9.66], [8.03, 9.25, 7.06], [3.96, 4.37, 9.87], [2.87, 9.0, 10.36], [9.26, 1.59, 3.56], [4.51, 2.26, 2.2], [0.65, 7.89, 6.44], [5.04, 8.27, 9.0], [0.72, 7.64, 10.27], [10.1, 9.71, 10.1], [4.0, 1.96, 10.76], [9.68, 8.57, 5.05], [9.4, 7.46, 0.12], [7.36, 7.51, 9.17], [6.15, 6.76, 6.01], [8.48, 10.83, 4.89], [9.83, 6.23, 2.39], [9.08, 1.86, 6.25], [2.28, 2.4, 6.39], [2.69, 7.73, 7.96], [8.39, 6.02, 7.16], [0.79, 8.29, 3.73], [2.7, 0.56, 1.51], [8.29, 2.91, 8.61], [4.96, 4.69, 1.28], [2.0, 2.66, 9.24], [10.79, 2.7, 1.7], [7.5, 7.31, 1.97], [5.84, 4.06, 3.58], [5.54, 6.41, 10.73], [7.17, 8.71, 4.58], [5.17, 9.13, 6.13], [0.18, 10.86, 2.83], [10.23, 0.98, 10.97], [2.69, 9.3, 5.79], [2.69, 6.58, 5.46], [1.09, 9.14, 1.19], [9.29, 0.5, 8.53]], "Si": [[8.39, 1.28, 4.9], [10.2, 2.59, 0.2], [10.32, 8.11, 10.14], [1.9, 8.09, 0.2], [3.51, 8.79, 8.91], [5.78, 8.03, 5.05], [0.2, 9.31, 2.55], [11.03, 7.75, 5.02], [7.41, 5.74, 5.93], [4.51, 3.82, 2.59], [8.55, 6.52, 8.68], [7.99, 3.79, 9.95], [9.62, 5.58, 3.84], [3.79, 2.01, 6.61], [5.19, 4.84, 10.82], [3.58, 2.81, 9.49], [6.73, 10.48, 0.61], [9.03, 7.48, 1.7], [9.34, 1.96, 7.84], [6.09, 3.27, 4.98], [10.48, 2.65, 3.3], [2.28, 7.81, 6.37], [3.92, 10.12, 6.47], [8.34, 9.35, 5.55], [6.09, 7.78, 10.15], [4.08, 1.16, 1.04], [9.28, 11.11, 10.06], [0.67, 3.48, 8.83]]}}, "density": {"method": "The volume that VASP's r²SCAN+rVV10 gave after the learned potential's quench.", "known_error": "It was 4% from the measured density (root mean square) in 45 oxide glasses and dense films.", "g_per_cm3": 2.3}, "thermal_conductivity": {"method": "Calculated by the harmonic theory of Allen and Feldman, in r²SCAN+rVV10 without spin, by our plane-wave PAW DFT code. That relaxed the cell's atoms again at its volume, to 0.003 eV/Å, and found its force constants by perturbation theory, at 500 eV and Γ. They were interpolated to 4×4×4 wavevectors, with the long-ranged forces of the Born charges. A mode's diffusivity sums its couplings to the others by the heat flux, and we gave that sum's delta function a Gaussian's standard deviation of 1.4 meV, which is four spacings of the lower half of the modes. The modes have Bose–Einstein statistics, and the structure is frozen at every temperature. Anharmonicity, the long free paths of sound waves, any electrons' heat and a film's interfaces are left out.", "known_error": "It usually reads low, and it failed its check on films. For about 55 bulk oxide glasses at room temperature, it gave a median 0.8 of the measured value, and 0.65 to 1.1 for eight in ten. About a quarter of those were measured as diffusivities, which we multiplied by our own heat capacities. For 19 oxide and nitride films the median was 0.8 too, but that range was 0.5 to 1.6, and it predicted the changes between one laboratory's films no better than assuming none. In–Zn and In–Ga–Zn oxides read 0.45 to 0.75, and no oxide of Hf or Zr could be checked. Other temperatures are nearly unchecked, and the cold values can be much lower still, as Si₃N₄'s was at 100 K.", "at_300_k_w_per_m_k": 0.969, "along_x_y_and_z_at_300_k_w_per_m_k": [0.881, 1.04, 0.989], "by_temperature_w_per_m_k": {"100 K": 0.496, "150 K": 0.68, "200 K": 0.808, "250 K": 0.9, "300 K": 0.969, "400 K": 1.06, "500 K": 1.12, "600 K": 1.16}}, "dielectric_response": {"method": "Perturbation theory in r²SCAN+rVV10 by our DFT code, on a shifted 2×2×2 mesh, with the ions' part from the harmonic modes at Γ. One soft mode can dominate that part in a cell.", "known_error": "These weren't themselves checked against measurements. In 356 oxide cells both constants were a median 2% above those of a method in VASP, whose static constant erred by about 25% against measured oxides. That one was 1.6 to 1.8 times too high for five of nine films with much La or Zr, and only 0.4 to 0.6 of the four highest measured constants, those of Nb₂O₅, SrTa₂O₆, LaLuO₃ and a bismuth borate.", "electronic_dielectric_constant": 2.27, "static_dielectric_constant": 5.35, "mean_born_charges_e": {"Ca": 2.32, "Li": 1.05, "O": -1.65, "Si": 3.19}}, "run_times": ["r²SCAN+rVV10 relaxation, perturbation theory with a field and Allen–Feldman sums in our DFT code (100 atoms): 402 s on 16 vCPUs (AMD EPYC)."]}